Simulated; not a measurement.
{"formula": "SrAg2SiF8", "space_group": "P2/m", "property": "refractive index and optical absorption", "method": {"name": "r²SCAN by independent particles, moved to HSE06's gap, without excitons, local fields, phonons or spin–orbit coupling", "program": "dft", "known_error": "In our tests on 54 crystals with direct gaps over 1.2 eV, it missed the refractive index measured below the gap by 3% on average, while Abbe numbers were about a quarter too high, and absorption near the edge was often only half the measured."}, "notes": ["The onsets rest on HSE06's gap, which is too narrow in such halides, and leave out excitons, which lower a real edge and so take back part of that error. In our tests on five, that gap lay from 1.5 eV under the measured edge of absorption to 0.3 above it.", "The remaining notes are on the crystal's structure and ground state.", "r²SCAN puts Cu's and Ag's filled d levels too high, so such a compound's gap is typically 1 to 2 eV too narrow, and can close."], "values": {"refractive_index_at_long_wavelengths": 1.51, "electronic_permittivity": 2.28, "refractive_index_at_589_nm": 1.52, "refractive_index_at_589_nm_by_polarisation": {"at 24° from c": 1.51, "at 29° from a": 1.53, "along b": 1.53}, "birefringence_at_long_wavelengths": 0.016, "birefringence_at_589_nm": 0.017, "abbe_number": 70, "onset_of_direct_absorption_at_1_per_μm_eV": 5.5, "onset_above_band_gap_eV": 1.42, "onset_of_direct_absorption_at_10_per_μm_eV": 7.49, "direct_absorption_at_589_nm_per_μm": 0, "efficiency_of_an_ideal_solar_cell_0.5_μm_thick_by_direct_absorption_percent": 0.0}, "structure": {"cell": {"a": 4.364, "b": 7.034, "c": 5.58, "beta": 95.2}, "sites": [["Ag", "2i", 0, 0.2665, 0], ["Sr", "1g", 0.5, 0, 0.5], ["Si", "1h", 0.5, 0.5, 0.5], ["F", "2m", 0.0046, 0, 0.2576], ["F", "2n", 0.1741, 0.5, 0.3167], ["F", "4o", 0.3669, 0.3245, 0.6744]], "relaxed_in": "r²SCAN", "starting_structure": "a calculated one from the Alexandria database"}, "ground_state": {"method": "r²SCAN", "program": "dft", "energy_above_hull_meV_per_atom": 80, "magnetic_order": "none"}, "notes_on_the_results": {"notes": ["Every transition is moved up by 1.53 eV, which makes the least direct gap 4.08 eV, as in HSE06. That is also its band gap.", "The transition across r²SCAN's least direct gap, at Γ, is forbidden or nearly so: its Kane energy 2|p|²/m is under 0.01 eV. No transition at that point up to 3.0 eV higher has a mean Kane energy of 1 eV.", "Direct absorption that is under 1 per μm, but can still matter in a thick piece, begins at the least direct gap of 4.08 eV.", "Some polarisation reaches 1 per μm at 5.18 eV, and at 5.67 eV all of them do, a spread of 0.48 eV. The first polarisation lies along c and the last at 17° from a, 81° apart.", "Up to 11 eV, the mean ε₂, smoothed by 0.1 eV, has a peak of 1.3 at 10.3 eV."]}, "run_times": {"this_property": ["HSE06 single point with band energies (12 atoms, 60 k-points, bands at 6 k-points): 15 s on 16 vCPUs (AMD EPYC).", "r²SCAN single point with independent-particle optics (12 atoms, 96 k-points, 48-point k-mesh for the optics, 96 bands, k·p interpolation between the k-points): 51 s on 4 vCPUs (AMD EPYC).", "r²SCAN single point with independent-particle optics (12 atoms, 96 k-points, 1 k-point for the optics, 25 empty bands): 17 s on 4 vCPUs (AMD EPYC).", "Together these used 8.5 vCPU-minutes."]}}